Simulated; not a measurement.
{"series": "ZnBr* → Zn* + Br*, on the clean faces of conductors", "what_changes": "the face", "about": "These values are gathered from the members' own records, and the series may have further members that aren't given here. A pair of members is compared in the methods that have both. The methods disagree on it if two put it in opposite orders, each by more than any stated margin, and it's otherwise too close to tell if one is within that margin. Signs are counted likewise. A percentage is null where the mean size is within the margin. Agreement between methods doesn't show that they're right.", "quantities": [{"quantity": "the reaction's energy, in eV", "methods_and_checks": ["Plane-wave PAW DFT. rev-vdW-DF2 made the structures and vibrations, from starts that learned potentials proposed, and r²SCAN+rVV10, optB88-vdW and RPBE are single points on those structures. optB88-vdW is close kin to rev-vdW-DF2, so their agreement shows little, and RPBE has no dispersion, so it binds large fragments too weakly. A star marks what is adsorbed. Each fragment is alone in its cell on a clean face, where a film that grows is crowded and rough. Energies are electronic, with no zero-point energy unless they say so. Against 9 binding energies of H, O and small molecules on Ru, Rh and Ir, derived from measurements, the mean absolute error was 0.33 eV (29% of the mean size) in rev-vdW-DF2, 0.49 (43%) in r²SCAN+rVV10, 0.33 (29%) in optB88-vdW and 0.29 (25%) in RPBE. In rev-vdW-DF2, all of them were too strong. RPBE's error is mostly that of NH₃ and two alkanes, which it binds too weakly or not at all. In rev-vdW-DF2, 7 differences between them of over 0.2 eV (0.61 on average) were 25% off, and 100% had the right sign. So rev-vdW-DF2 missed our pass mark (0.2 eV and 25%, with differences under 50% off and 85% right in sign). Trends between faces are barely tested. No measured case had a halogen, a precursor or a large ligand, or was on Mo or a compound. In all 26 whole reactions that were checked against tabulated enthalpies (of metal halides, carbonyls and RuO₄), all four methods put the way from the gaseous precursor to the film too far uphill, by a mean 1.6 to 1.9 eV a molecule (47% to 57% of the mean size). Their spread doesn't show this error, and how it's shared among the steps is unknown."], "members": [{"member": "Mo(110)", "rev-vdW-DF2": -0.63, "r²SCAN+rVV10": -0.64, "optB88-vdW": -0.58, "RPBE": -0.52}, {"member": "W(110)", "rev-vdW-DF2": -0.53, "r²SCAN+rVV10": -0.59, "optB88-vdW": -0.46, "RPBE": -0.44}], "agreement": {"margin": 0.05, "all methods but RPBE": {"on_each_member's_sign": {"agree": 2, "disagree": 0}, "on_each_pair's_order": {"agree": 0, "disagree": 0, "too_close_to_tell": 1}}, "all methods": {"on_each_member's_sign": {"agree": 2, "disagree": 0}, "on_each_pair's_order": {"agree": 0, "disagree": 0, "too_close_to_tell": 1}}, "r²SCAN+rVV10 against rev-vdW-DF2": {"on_each_member's_sign": {"agree": 2, "disagree": 0}, "on_each_pair's_order": {"agree": 0, "disagree": 0, "too_close_to_tell": 1}, "mean_difference": -0.035, "mean_absolute_difference_as_percent_of_the_mean_size": 6.0, "mean_absolute_difference_in_changes_between_members_as_percent_of_their_mean_size": 50.0}, "optB88-vdW against rev-vdW-DF2": {"on_each_member's_sign": {"agree": 2, "disagree": 0}, "on_each_pair's_order": {"agree": 1, "disagree": 0}, "mean_difference": 0.06, "mean_absolute_difference_as_percent_of_the_mean_size": 10.3, "mean_absolute_difference_in_changes_between_members_as_percent_of_their_mean_size": 20.0}, "RPBE against rev-vdW-DF2": {"on_each_member's_sign": {"agree": 2, "disagree": 0}, "on_each_pair's_order": {"agree": 1, "disagree": 0}, "mean_difference": 0.1, "mean_absolute_difference_as_percent_of_the_mean_size": 17.2, "mean_absolute_difference_in_changes_between_members_as_percent_of_their_mean_size": 20.0}}}, {"quantity": "the barrier, as the rise from the reactants to the highest of them, the top and the products, in eV", "methods_and_checks": ["Plane-wave PAW DFT. rev-vdW-DF2 made the structures and vibrations, from starts that learned potentials proposed, and r²SCAN+rVV10, optB88-vdW and RPBE are single points on those structures. optB88-vdW is close kin to rev-vdW-DF2, so their agreement shows little, and RPBE has no dispersion, so it binds large fragments too weakly. A star marks what is adsorbed. Each fragment is alone in its cell on a clean face, where a film that grows is crowded and rough. Energies are electronic, with no zero-point energy unless they say so. Against 15 barriers of small molecules on Ru, Rh, Ir and NiAl, derived from measurements (three are those of functionals that match molecular beams, one of them RPBE), the mean absolute error was 0.41 eV (46% of the mean size) in rev-vdW-DF2, 0.50 (55%) in r²SCAN+rVV10, 0.35 (39%) in optB88-vdW and 0.16 (18%) in RPBE. On average rev-vdW-DF2 put the 7 from the gas 0.56 eV (77%) too low, the 5 splittings on the surface 0.29 eV (31%) too low and the 3 recombinations 0.28 eV (22%) too high. In rev-vdW-DF2, 29 differences between them of over 0.2 eV (0.87 on average) were 58% off, and 86% had the right sign. So rev-vdW-DF2 missed our pass mark (0.2 eV and 25%, with differences under 50% off and 85% right in sign). RPBE met it. Trends between faces are barely tested. No measured case had a halogen, a precursor or a large ligand, or was on Mo or a silicide. In all 26 whole reactions that were checked against tabulated enthalpies (of metal halides, carbonyls and RuO₄), all four methods put the way from the gaseous precursor to the film too far uphill, by a mean 1.6 to 1.9 eV a molecule (47% to 57% of the mean size). Their spread doesn't show this error, and how it's shared among the steps is unknown."]}]}